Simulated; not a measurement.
{"formula": "Tm5Sb3", "space_group": "Pnma", "property": "optical response and colour of a metal", "method": {"name": "r²SCAN+rVV10", "program": "our DFT code", "known_error": "In our tests on 21 metals, its reflectance near 633 nm missed the measured one by 4 percentage points in the median, but by 19 to 28 in copper, TiN and AuAl₂, and in an earlier test by 38 in VN."}, "notes": ["The spectrum is that of independent particles, without local fields or spin–orbit coupling. The free electrons' damping isn't calculated, but taken as 0.1 eV. The transitions between bands are smeared by 0.1 eV, and their lifetimes, which would smooth peaks and dips, are left out.", "A reflectance is a flat surface's at normal incidence, and the colour is that of its mirror reflection in daylight. They and ε are means over polarisations. The film is free-standing and has that mean ε, and the sunlight is AM1.5G. The sphere is far smaller than the wavelength, and a value for a range is a mean over photon energy.", "The 4f electrons of Tm are held in the core, so every transition from or to them is missing.", "The lowest plasmon is taken as the first energy at which ε₁ rises through zero with an ε₂ under 2, or under 5 if that zero is sharp. The strongest peak of energy loss can lie far higher. Over 8 eV ε₁ often grazes zero, so the plasmon can be many eV wide, and another zero could have counted. Its energy hasn't been tested against measurement.", "The remaining notes are on the crystal's structure and ground state.", "Tm is calculated as trivalent, with its 4f electrons held in the core, so their moment and levels are left out. Its PAW file is pslibrary's, regenerated with an added f projector that was set by agreement with VASP.", "The ground state's values with spin–orbit coupling are our DFT code's without it, plus the changes that VASP finds in r²SCAN, since our DFT code can't add it with our PAW files that hold 4f electrons in the core."], "values": {"unscreened_plasma_energy_of_free_electrons_eV": 1.48, "least_unscreened_plasma_energy_over_polarisations_eV": 1.38, "polarisation_of_plasmon_and_onset": "along b", "lowest_plasmon_eV": 15.15, "interband_onset_eV": null, "reflectance_percent": {"450 nm": 38, "550 nm": 37, "633 nm": 38, "650 nm": 39}, "permittivity_at_633_nm": {"ε1": 3.7, "ε2": 11}, "interband_ε2": {"0.5 eV": 58, "0.75 eV": 33, "1 eV": 21, "1.25 eV": 19, "1.5 eV": 18, "2 eV": 11, "3 eV": 12, "5 eV": 9.8}, "colour_CIELAB": {"L*": 68, "a*": 2, "b*": -1, "C*": 2}, "sunlight_absorbed_by_an_opaque_piece_percent": 53, "daylight_through_a_10_nm_film_percent": 39, "width_of_hyperbolic_range_eV": 0.0, "absorption_of_a_small_sphere_in_water_um2_per_um3": {"400 to 700 nm": 16, "700 to 1350 nm": 7.6}, "mean_interband_ε2_from_800_to_2500_nm": 27}, "structure": {"cell": {"a": 11.601, "b": 9.085, "c": 7.969}, "sites": [["Tm", "4c", 0.0048, 0.25, 0.0239], ["Tm", "4c", 0.2276, 0.25, 0.3271], ["Tm", "4c", 0.2911, 0.25, 0.8428], ["Tm", "8d", 0.0661, 0.0597, 0.6909], ["Sb", "4c", 0.4754, 0.25, 0.0967], ["Sb", "8d", 0.1745, 0.5088, 0.0631]], "relaxed_in": "r²SCAN+rVV10", "starting_structure": "a measured one from the Crystallography Open Database"}, "ground_state": {"method": "r²SCAN+rVV10", "program": "our DFT code", "energy_above_hull_meV_per_atom": 0, "magnetic_order_without_4f_moments": "none"}, "notes_on_the_results": {"notes": ["The free electrons' plasma energy is 1.48 eV (1.5 along a, 1.6 along b and 1.4 along c). The plasmon is given for light polarised along b, where the crystal conducts best. That polarisation's ε₁ first rises through zero at 1.15 eV, but with an ε₂ of 19 that is too damped to count as a plasmon. The lowest zero that is sharp, or has little loss, is the plasmon at 15.15 eV.", "For light polarised along b, the ε₂ of the transitions between bands is already over 1 at 0.3 eV, the lowest energy that is looked at, so no onset is given. A clear window, in which it stays under 1 just above the plasmon, is looked for only where the plasmon lies under 5 eV.", "The absorption of a small sphere of it in water has no strong, clear peak between 0.5 and 5 eV, but rises to 44 μm² per μm³ by 5 eV. The sphere's plasmon needs ε₁ near −3.5 and a small ε₂.", "From 0.74 eV to 1.14 eV, ε₁ is negative for one polarisation and positive for another, and that is the widest of several such stretches. But to count as hyperbolic it has to be larger in size than ε₂ in both, and no such range is 0.05 eV wide. Within that stretch it comes nearest at 1.01 eV, where ε is 4.7 + 19i along a, −5.6 + 22i along b and −0.38 + 23i along c."]}, "run_times": {"this_property": ["Our DFT code, r²SCAN+rVV10 single point with independent-particle optics (32 atoms, 72 k-points, 36-point k-mesh for the optics, 531 bands, k·p interpolation between the k-points): 1.9 min on 16 vCPUs (AMD EPYC)."]}}